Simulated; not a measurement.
{"formula": "AuBi2Se", "space_group": "R-3m", "property": "plasma frequency and Fermi velocity", "method": {"name": "r²SCAN+rVV10", "program": "The DFT code and BoltzTraP2 26.3.1", "known_error": "In our tests on 28 metals, its plasma frequencies missed the measured ones by 13% in the median and were mostly too high, most of all in the magnets Fe and FeSn, at 1.7 and 2.6 times the measured."}, "notes": ["BoltzTraP2 interpolated the bands from 213 irreducible k-points. The sums over the Fermi surface are at 300 K, without spin–orbit coupling. The plasma frequency is Drude's, unscreened. All electrons are taken to have one mean free path λ, which isn't calculated. Correlations that make electrons heavier are left out."], "values": {"plasma_frequency_eV": 7.96, "rms_fermi_velocity_1e5_m_per_s": 11.8, "resistivity_times_mean_free_path_1e-16_ohm_m2": 9.6, "lowest_plasma_frequency_eV": 7.61, "highest_plasma_frequency_eV": 8.13, "resistivity_times_mean_free_path_along_best_axis_1e-16_ohm_m2": 9.36, "resistivity_times_mean_free_path_along_worst_axis_1e-16_ohm_m2": 10.1}, "structure": {"cell": {"a": 4.012, "c": 22.472}, "sites": [["Au", "3a", 0, 0, 0], ["Bi", "6c", 0, 0, 0.2559], ["Se", "3b", 0, 0, 0.5]], "relaxed_in": "r²SCAN+rVV10", "starting_structure": "a calculated one from the Alexandria database"}, "ground_state": {"method": "r²SCAN+rVV10", "program": "dft", "energy_above_hull_meV_per_atom": 80, "magnetic_order": "none"}, "notes_on_the_results": {"notes": ["The plasma frequency is 8.13 eV in the ab plane and 7.61 along c, with a root mean square of 7.96. On their own k-mesh, these sums have 0.45 states per eV and atom at the Fermi level.", "The resistivity times λ is 9.36 × 10⁻¹⁶ Ω m² in the ab plane and 10.1 along c, with a harmonic mean of 9.60."]}, "run_times": {"this_property": ["r²SCAN+rVV10 single point with band energies, 2 runs (4 atoms, 500 k-points): 9 s (bands at 213 k-points) and 19 s (bands at 98 k-points) on 4 vCPUs.", "r²SCAN+rVV10 single point with band energies (4 atoms, 500 k-points, bands at 320 k-points): 13 s on 16 vCPUs (Intel Xeon).", "BoltzTraP2, band interpolation and Boltzmann transport, 2 runs (4 atoms, 4 bands): 10 s (98 irreducible k-points) and 13 s (213 irreducible k-points) on 4 vCPUs (AMD EPYC).", "Together these used 6.9 vCPU-minutes."]}}